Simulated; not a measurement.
{"material": "rock-salt SrO with 4 Mg for Sr in 16 formula units, with its cations in a quasi-random order, stress-free", "wanted": "its energy against competing phases", "series": ["rock-salt MO with 4 Mg for M in 16 formula units, with its cations in a quasi-random order, stress-free: M changes", "rock-salt SrO with 4 M for Sr in 16 formula units, with its cations in a quasi-random order, stress-free: M changes", "rock-salt SrO with n times 1 Mg for Sr, with its cations in a quasi-random order, stress-free: the share changes"], "method": "Plane-wave PAW DFT in VASP 6.6.1 (a patched build, r10), at 0 K and without spin, in a neutral periodic cell, Sr₁₂Mg₄O₁₆. It has a cutoff of 600 eV, mostly the GW potentials, a correction for Pulay stress, and 16 k-points, moved a quarter of a step off Γ. Its cations' order is the one in that cell whose pair correlations are nearest to a random alloy's. The learned potential PET-MAD searched for distortions from 34 shaken starts, and PBEsol relaxed its lowest 3 minima and went on from the lowest. As the cell repeats, its added Mg atoms form endless rows of sites under 4 Å apart. Each functional relaxed the atoms and the lattice itself, and went on downhill wherever a vibration at Γ was unstable, alone or with a strain, whose stiffness was taken from the learned potential. So only distortions with this cell's period were tried. PBEsol then relaxed the cell again from the lowest minimum of at least eight more searches, each four times as long as the first and from another seed. None ended in another form of this phase that was clearly lower. Lower forms may remain. Each other phase has its own search and relaxations, in a cell and on a k-mesh of its own. HSE06's energies are for the r²SCAN+rVV10 structures, as PBEsol's on a fine k-mesh plus the hybrid's change from it on a coarse one.", "definitions": "A formula unit is that of the undoped host, SrO, with its share of any added or missing atoms. Energies have no zero-point or thermal part, and no surfaces. A cell's framework is the bonds of the cations on Sr's sites, up to 1.3 times each one's mean length. The cell counts as its phase while it keeps most of the ideal framework's bonds, gains few others, and keeps roughly its shape, so it may be tilted, distorted, or rebuilt around a dopant. Coordinations are Hoppe's effective ones. Other compounds of these elements, which weren't tried, may lie lower.", "known_errors": ["Against measurements, where the first method is judged by marks that were set beforehand.", "Whether (Be,Mg)O films grow as rock salt or as wurtzite, in r²SCAN+rVV10, PBEsol, the LDA and HSE06: it's right in 2, 2, 2 and 2 of 2 (mark 100%). That passes.", "No energy of splitting has a check against measurements.", "In four cases, finer k-meshes moved these energies by up to 1.5 meV per formula unit (6% of that difference), and HSE06's by up to 4 meV (1% of that one).", "A doped cell is one arrangement, and not an average over them. So the arrangement, and the cell's shape, can decide the sign of a change, and of a trend with the share.", "The learned potential slightly favours polar forms. Of the first 135 cells that were searched again from another seed, two ended lower, by 1 and 4 meV per formula unit. "], "a_formula_unit_could_split_into": {"rock-salt SrO": 0.75, "rock-salt MgO": 0.25}, "its energy over the compounds into which it could split, in meV per formula unit": {"r²SCAN+rVV10": 319.5, "PBEsol": 279.1, "LDA": 295.6, "HSE06": 303.8, "methods_agree_on_the_sign": "yes"}, "each_phase_in_r²SCAN+rVV10": {"rock-salt": {"space_group": "P1", "a_b_c_A": [5.044, 4.966, 4.938], "volume_per_formula_unit_A3": 30.92, "mean_bond_A_and_coordination": {"Mg": [2.137, 4.2], "Sr": [2.519, 5.7]}, "framework's_bonds": {"ideal": 96, "lost": 5, "new": 0}, "largest_shift_from_an_ideal_site_A": 0.64, "HSE06_gap_eV": 4.83}, "rock-salt SrO": {"space_group": "Fm-3m", "a_b_c_A": [5.142, 5.142, 5.142], "volume_per_formula_unit_A3": 33.99, "mean_bond_A_and_coordination": {"Sr": [2.571, 6.0]}, "framework's_bonds": {"ideal": 48, "lost": 0, "new": 0}, "largest_shift_from_an_ideal_site_A": 0.0, "HSE06_gap_eV": 4.81}, "rock-salt MgO": {"space_group": "Fm-3m", "a_b_c_A": [4.187, 4.187, 4.187], "volume_per_formula_unit_A3": 18.35, "mean_bond_A_and_coordination": {"Mg": [2.093, 6.0]}, "framework's_bonds": {"ideal": 48, "lost": 0, "new": 0}, "largest_shift_from_an_ideal_site_A": 0.0, "HSE06_gap_eV": 6.66}}, "run_times": ["a search with the learned potential PET-MAD, 3 runs (16 to 32 atoms): 26 to 127 s each on 16 vCPUs (AMD EPYC, Intel Xeon).", "PBEsol relaxation in VASP, 18 runs (32 atoms): 286 to 1,287 s each on 32 vCPUs (AMD EPYC, Intel Xeon).", "PBEsol forces on displaced atoms in VASP, 14 runs (32 atoms): 1,066 to 1,962 s each on 32 vCPUs (AMD EPYC, Intel Xeon).", "r²SCAN+rVV10 relaxation in VASP, 2 runs (32 atoms): 875 to 1,406 s each on 32 vCPUs (AMD EPYC).", "PBEsol permittivity and Born charges by perturbation theory in VASP, 2 runs (32 atoms): 921 to 1,401 s each on 32 vCPUs (AMD EPYC).", "r²SCAN+rVV10 forces on displaced atoms in VASP, 12 runs (32 atoms): 660 to 2,251 s each on 32 vCPUs (AMD EPYC, Intel Xeon).", "r²SCAN+rVV10 relaxation under constant forces in VASP, 3 runs (32 atoms): 1,071 to 2,035 s each on 32 vCPUs (AMD EPYC, Intel Xeon).", "PBEsol relaxation under constant forces in VASP, 2 runs (32 atoms): 639 to 646 s each on 32 vCPUs (AMD EPYC, Intel Xeon).", "LDA relaxation in VASP (32 atoms): 575 s on 32 vCPUs (AMD EPYC).", "LDA forces on displaced atoms in VASP, 3 runs (32 atoms): 424 to 2,639 s each on 32 vCPUs (AMD EPYC).", "LDA permittivity and Born charges by perturbation theory in VASP (32 atoms): 1,268 s on 32 vCPUs (Intel Xeon).", "LDA relaxation under constant forces in VASP, 2 runs (32 atoms): 365 to 678 s each on 32 vCPUs (AMD EPYC, Intel Xeon).", "a search with the learned potential PET-MAD, 8 runs (32 atoms): 146 to 266 s each on 32 vCPUs (AMD EPYC, Intel Xeon).", "r²SCAN+rVV10 levels on a fine mesh in VASP (32 atoms): 1,069 s on 32 vCPUs (AMD EPYC).", "PBEsol levels on a fine mesh in VASP, 2 runs (32 atoms): 395 to 464 s each on 32 vCPUs (AMD EPYC).", "LDA levels on a fine mesh in VASP (32 atoms): 625 s on 32 vCPUs (AMD EPYC).", "HSE06 single point in VASP, 3 runs (16 to 32 atoms): 140 to 1,840 s each on 32 vCPUs (AMD EPYC).", "dielectric-dependent hybrid single point in VASP (32 atoms): 1,022 s on 32 vCPUs (Intel Xeon).", "PBEsol relaxation in VASP, 4 runs (16 atoms): 27 to 211 s each on 16 vCPUs (AMD EPYC, Intel Xeon).", "PBEsol forces on displaced atoms in VASP, 2 runs (16 atoms): 86 to 356 s each on 16 vCPUs (AMD EPYC).", "r²SCAN+rVV10 relaxation in VASP, 2 runs (16 atoms): 439 to 925 s each on 16 vCPUs (AMD EPYC).", "PBEsol permittivity and Born charges by perturbation theory in VASP, 2 runs (16 atoms): 111 to 752 s each on 16 vCPUs (AMD EPYC, Intel Xeon).", "r²SCAN+rVV10 forces on displaced atoms in VASP, 2 runs (16 atoms): 383 to 888 s each on 16 vCPUs (AMD EPYC).", "LDA relaxation in VASP, 2 runs (16 atoms): 36 to 299 s each on 16 vCPUs (AMD EPYC, Intel Xeon).", "LDA forces on displaced atoms in VASP, 2 runs (16 atoms): 42 to 158 s each on 16 vCPUs (AMD EPYC, Intel Xeon).", "PBEsol levels on a fine mesh in VASP, 2 runs (16 atoms): 38 to 141 s each on 16 vCPUs (Intel Xeon)."]}